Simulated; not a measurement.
{"formula": "ScRuAl", "space_group": "Imma", "property": "orbital make-up of the electronic states", "method": {"name": "r²SCAN, with Löwdin's projections of the states", "program": "our DFT code", "known_error": "In our tests on 61 crystals, our DFT code and VASP agreed within 0.05 eV on a centre and 1 point on a share nine times in ten, but another choice of orbitals often changes a share by 10 to 60% of itself, and typically moves a centre by 0.1 eV, or by 0.3 for an early metal's d and 0.7 for a metal's p."}, "notes": ["Our DFT code projects the states on free atoms' orbitals, made orthogonal by Löwdin's method, and our own script averages over energy, so counts and shares are approximate.", "A shell's centre is the mean energy of the middle 80% of its filled states, over all its element's atoms, and its marks are the means around their 10% and 90% points. Its count includes its share of the bonds, so a formally empty shell has one too.", "Energies are from the Fermi level, and states are counted down to −12 eV, or −17 for Sc 3d and Al 3p. A shell may have gaps between its marks, so its centre is a mean and needn't be a level. Weight in a distant band can pull a mark far out, and the centre too.", "Densities of states are of both spins, and are converged to about 5%, except beside narrow peaks and in dips. Those at the Fermi level are averaged over about 0.1 eV, so beside a steep edge they take in its tail.", "The rest of the states lies in shells that aren't named, such as most elements' outer s, or in no orbital, as between the atoms. Most metals' empty p shells aren't projected on, so their neighbours' counts and shares take in part of that weight.", "The d shell of Sc is wide enough to take in part of the neighbours' states, so its weight in the filled states and at the Fermi level can be too high."], "caution": "The crystal's structure or ground state is in some doubt; see the notes after the results.", "structure": {"cell": {"a": 5.321, "b": 5.544, "c": 6.761}, "sites": [["Sc", "4e", 0, 0.25, 0.6454], ["Ru", "4a", 0, 0, 0], ["Al", "4c", 0.25, 0.25, 0.25]], "relaxed_in": "r²SCAN", "starting_structure": "a calculated one from the Alexandria database"}, "values": {"filled_shells": {"Sc 3d": {"electrons_per_atom": 1.8, "centre_eV": -1.96, "lower_mark_eV": -4.4, "upper_mark_eV": -0.4}, "Ru 4d": {"electrons_per_atom": 7.5, "centre_eV": -2.33, "lower_mark_eV": -4.0, "upper_mark_eV": -0.6}, "Al 3p": {"electrons_per_atom": 2.3, "centre_eV": -3.12, "lower_mark_eV": -6.0, "upper_mark_eV": -0.8}}, "states_at_the_fermi_level_per_eV_per_atom": 0.5, "mean_states_per_eV_per_atom_in_ranges_from_the_fermi_level": {"−1.5 to 0 eV": 0.69, "−0.3 to 0 eV": 0.6, "0 to 0.3 eV": 0.59, "0 to 1.5 eV": 0.75}, "shares_at_the_fermi_level_percent": {"Ru 4d": 39, "Sc 3d": 31, "Al 3p": 18, "the rest": 12}, "states_at_the_fermi_level_per_eV_per_atom_of_its_element": {"Sc 3d": 0.47, "Ru 4d": 0.59, "Al 3p": 0.26}}, "ground_state": {"method": "r²SCAN", "program": "our DFT code", "energy_above_hull_meV_per_atom": 42, "magnetic_order": "antiferromagnetic", "kind_of_order_is_decided_in_this_method": false}, "notes_on_the_results": {"notes": ["Within 1.5 eV of the Fermi level the density of states, per eV and atom and averaged over about 0.1 eV, is highest (0.89) at −0.40 eV. Within 1.5 eV of the Fermi level it is lowest (0.50) at −0.05 eV.", "The remaining notes are on the crystal's structure and ground state.", "Another structure of this formula, one from OQMD in space group I4mm, lies 39 meV per atom below the crystal.", "The magnetic order is undecided, since the lowest states are too close to rank with confidence. DFT often gives a metal weak moments that the real one lacks, so this one's may not be real."]}, "run_times": {"this_property": ["Our DFT code, r²SCAN single point with density of states (12 atoms, 294 k-points, 1,560-point k-mesh for the density of states, spin-polarised): 38 s on 16 vCPUs (AMD EPYC)."]}}